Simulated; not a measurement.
{"formula": "Na4UO2(CO3)3", "space_group": "Cc", "property": "spin–orbit splittings at the band edges", "method": {"name": "r²SCAN with spin–orbit coupling", "program": "dft", "known_error": "In our tests on 11 semiconductors with no atom heavier than tellurium, r²SCAN's split-off energies were typically 5% under the measured ones (in Carrier and Wei, arXiv:cond-mat/0403409), while its gaps are usually too narrow, and its spin splittings have had only one test against measurement (Sakano et al., arXiv:1205.3005)."}, "notes": ["The bands, and so the gap, were made self-consistent with spin–orbit coupling, with no atom moved.", "Coordinates of k are in the reciprocal axes of the conventional cell.", "The remaining notes are on the crystal's structure and ground state.", "Where empty 5f levels set the gap, that in r²SCAN can be far narrower than a hybrid functional's, and we haven't tested it against measurement.", "With spin–orbit coupling a gap in r²SCAN is usually too narrow, so it needn't be nearer the real one than the gap without."], "caution": "Some of these results are doubtful; see the notes after them.", "structure": {"cell": {"a": 9.26, "b": 16.042, "c": 6.42, "beta": 92.13}, "sites": [["Na", "4a", 0, 0.0039, 0], ["Na", "4a", 0.0886, 0.2186, 0.7919], ["Na", "4a", 0.1312, 0.4364, 0.7944], ["Na", "4a", 0.285, 0.1518, 0.2121], ["U", "4a", 0.0022, 0.3338, 0.2567], ["C", "4a", 0.2942, 0.036, 0.7953], ["C", "4a", 0.3011, 0.3729, 0.2201], ["C", "4a", 0.41, 0.3357, 0.7376], ["O", "4a", 0.0418, 0.1878, 0.2004], ["O", "4a", 0.1981, 0.4283, 0.1948], ["O", "4a", 0.2, 0.0199, 0.2931], ["O", "4a", 0.2548, 0.2973, 0.243], ["O", "4a", 0.2646, 0.1145, 0.8297], ["O", "4a", 0.3239, 0.2748, 0.7812], ["O", "4a", 0.3717, 0.4105, 0.7323], ["O", "4a", 0.4323, 0.3918, 0.2236], ["O", "4a", 0.4293, 0.0218, 0.7613], ["O", "4a", 0.4738, 0.1639, 0.473], ["O", "4a", 0.5304, 0.1679, 0.0407]], "relaxed_in": "r²SCAN", "starting_structure": "a measured one from the Crystallography Open Database"}, "values": {"r²SCAN_gap_without_the_coupling_eV": 2.58, "r²SCAN_gap_with_the_coupling_eV": 2.35, "valence_top_at": "near k = (0, 0.17, 0)", "conduction_bottom_at": "near k = (0, 0.17, 0)", "valence_spin_splitting_meV": 10, "valence_spin_splitting_coefficient_α_eV_Å": 0.08, "conduction_spin_splitting_meV": 1, "conduction_spin_splitting_coefficient_α_eV_Å": "under 0.05"}, "ground_state": {"method": "r²SCAN", "program": "dft", "energy_above_hull_meV_per_atom": 0, "magnetic_order": "none"}, "notes_on_the_results": {"notes": ["r²SCAN's gap with the coupling, 2.35 eV, is well under HSE06's with spin–orbit coupling, 4.02, which can make the spin splittings many times too large.", "Without the coupling, the valence edge at Γ has three levels within 62 meV. With it, the second pair of levels there lies 53 meV lower than the first, and the third 108 meV lower. The closest fit to one threefold level has a split-off energy of 69 meV. That doesn't count as a value, since without the coupling another level lies only 26 meV beyond them, and may be among those pairs.", "Without the coupling, the conduction edge isn't a threefold level that lies clear of the other bands, so it gets no split-off energy.", "Spins at the valence edge: the band's two branches lie 9.8 meV apart. The edge lies 0.065 Å⁻¹ from Γ, where time reversal makes them meet, and 2.4 meV higher than the band there. Near Γ they part by 2αk, with a linear coefficient α of 0.08 eV Å along [0 1 0], under 0.05 along [3 0 2], and next to nothing at right angles to both. The spins keep mostly to one axis, along [1 0 2]. Their component along it makes up 95% of their squared length, with each direction of k weighted by its splitting squared. But the spin–orbit field that splits the branches keeps less to one axis than the spins do, since they follow it more fully along some axes than along others. The field's share, which is the largest α² over the sum of α² along α's three principal axes, is 73%, and counts as the overall share. Rashba's pattern makes up 69% of the spins' squared length, with the same weights.", "Spins at the conduction edge: the band's two branches lie 1.5 meV apart. The edge lies 0.131 Å⁻¹ from the zone-boundary point k = (0, 1, 0), where time reversal makes them meet, and under 1 meV lower than the band there. Near that point they have no splitting that is linear in k, or one with a coefficient under 0.05 eV Å. The fit gives about 0.007, which is too small to be resolved here."]}, "run_times": {"this_property": ["r²SCAN+SOC single point with band energies (38 atoms, 24 k-points, with a search for the band edges over many further k-points): 2.4 min on 16 vCPUs (AMD EPYC)."]}}